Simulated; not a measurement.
{"formula": "Sr2SiS4", "space_group": "P2_1/m", "property": "point defect", "of": {"defect": "S vacancy", "site": ["S", "4f", 0.0101, 0.5016, 0.737]}, "method": {"name": "HSE06 supercell at one k-point, with the atoms held where r²SCAN left them after a search in PBEsol, and corrected for its size", "program": "VASP 6.6.1, with our DFT code for the band gap and the permittivities, and pydefect 0.10.1 for the correction", "known_error": "Seven anion vacancies' levels were 0.5 eV from measured ones on average."}, "notes": ["Only the nearest neighbours are listed, so longer bonds may be left out.", "The remaining notes are on the crystal's structure and ground state.", "The gap in r²SCAN is typically 20 to 30% too narrow, by our tests."], "caution": "Some of these results are doubtful; see the notes after them.", "structure": {"cell": {"a": 6.602, "b": 6.659, "c": 8.261, "beta": 108.25}, "sites": [["Sr", "2e", 0.216, 0.25, 0.0482], ["Sr", "2e", 0.2751, 0.25, 0.5707], ["Si", "2e", 0.7788, 0.25, 0.2033], ["S", "2e", 0.5827, 0.25, 0.3644], ["S", "2e", 0.6134, 0.25, 0.9382], ["S", "4f", 0.0101, 0.5016, 0.737]], "relaxed_in": "r²SCAN", "starting_structure": "a calculated one from the Materials Project"}, "values": {"host_band_gap_eV": 3.97, "stable_charges": [2, 0], "further_charges_may_be_stable": true, "transition_levels": [{"charges": "+2/0", "above_valence_band_eV": 1.89, "below_conduction_band_eV": 2.08}]}, "ground_state": {"method": "r²SCAN", "program": "our DFT code", "energy_above_hull_meV_per_atom": 0, "magnetic_order": "none"}, "notes_on_the_results": {"notes": ["By its imaginary polar vibration the perfect crystal would distort at 0 K, and these numbers are for the undistorted form.", "Charges from +2 to 0 were calculated, in a supercell of 56 atoms whose images lie 11.0 Å apart. There, at one mean-value k-point, away from Γ, VASP relaxed eight defect structures with PBEsol, and then, with r²SCAN, the best at each charge that the defect held. A relaxation stops, often at its first step in the second functional, once it is predicted to gain under 4 meV more in the first or 8 meV in the second, and that gain is counted. One that runs out of steps may have up to 50 meV left. The size correction (after Kumagai and Oba) uses a static permittivity taken as 9 to 127 by axis. In our DFT code's perturbation theory with r²SCAN a polar vibration is imaginary, at 31i cm⁻¹, so the crystal has no static permittivity of its own, and that vibration is taken as real and very soft. Of three sites it is on the one that is lowest at a charge of +2, by 0.54 and 0.91 eV in PBEsol. Its other charges were started only there, and on another site its levels may differ.", "VASP then ran HSE06 on three of the defect's structures and on the perfect cell, with the atoms held. Those are the states that were stable in r²SCAN or might become so, and the hybrid hasn't tested any other charge. The valence-band top is the perfect cell's highest level, moved by r²SCAN's step from its k-point to the true top, and the gap of 4.0 eV is HSE06's by our DFT code.", "As the Fermi level rises through the gap, the defect's charge goes from +2 to 0. (+2/0) lies 1.89 eV above the valence-band top and 2.08 eV below the conduction-band bottom. It takes more than one electron at once (negative U), and there the charge +1 lies 0.30 eV higher. No negative state was found to be stable in the gap.", "Counting from the valence-band top, the study from r²SCAN's energies, in the same gap, has (+2/0) at 1.81 eV.", "At a charge of +2, one Si atom nearby moves 1.0 Å away from the site, and then has 4 S at 2.07 to 2.34 Å. At a charge of 0, its nearest Si (at first 2.12 Å away) moves about 0.4 Å inwards.", "No run was made at a negative charge, since the search stops where PBEsol shows no level of the defect's own for more electrons, so such a state isn't ruled out.", "HSE06 often makes so wide a gap too narrow, by a few tenths of an eV or, in the widest, by over 2 eV, so levels may lie further from one edge or both than is given, and one just inside the true gap may be missed.", "The remaining notes are on the crystal's structure and ground state.", "Learned potentials relaxed some other structures of this formula and put them higher, and DFT didn't calculate them, so one may still be lower."]}, "run_times": {"this_property": ["Our DFT code, r²SCAN single point (14 atoms, 24 k-points): 12 s on 4 vCPUs (AMD EPYC).", "Our DFT code, HSE06 single point with band energies (14 atoms, 3×3×3 k-mesh, bands at 2 k-points): 55 s on 16 vCPUs (AMD EPYC).", "Our DFT code, r²SCAN single point with band energies (14 atoms, 60 k-points, bands at 4 k-points): 15 s on 4 vCPUs (AMD EPYC).", "Our DFT code, r²SCAN DFPT Γ-point phonons, permittivity and Born charges with their ground state (14 atoms, 24 k-points, further k-points of its own for the field's response): 31 s on 16 vCPUs (AMD EPYC).", "Our DFT code, r²SCAN DFPT Γ-point phonons with their ground state (14 atoms, 96 k-points): 46 s on 16 vCPUs (AMD EPYC).", "pydefect, finite-size charge corrections, 10 runs: 2 to 4 s each on 4 vCPUs, summing to 31 s.", "Its runs, timed or not, include those on the perfect crystal, and the semilocal search for the defect's structures."]}}